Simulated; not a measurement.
{"property": "core-level binding energies and their shifts (XPS)", "surface": "dried amorphous SiO₂, with strained, exposed Si and 1.4 free OH per nm²", "species": "H2O (water), after a reaction on the surface. It is split into OH (bonded to the surface's Si) and H (bonded to the surface's O). Within the adsorbate 1 O–H bond opened. Within the slab 1 Si–O bond opened.", "structure_from": "r²SCAN+rVV10 in our DFT code relaxed it, after a search with a learned potential. That search was for the whole adsorbate and met this product on the way, so other products may lie lower, and the barrier to it wasn't calculated.", "series": ["Core levels of the products of the adsorption of the hydrides of C, N, O and F on dried amorphous SiO₂, with strained, exposed Si and 1.4 free OH per nm², changing the element", "Core levels of the products of the adsorption of water and the alcohols, ROH, on dried amorphous SiO₂, with strained, exposed Si and 1.4 free OH per nm², changing the group R", "Core levels of the products of the adsorption of OHx on dried amorphous SiO₂, with strained, exposed Si and 1.4 free OH per nm², changing the number of H", "Core levels of the products of the adsorption of oxidants on dried amorphous SiO₂, with strained, exposed Si and 1.4 free OH per nm², changing the oxidant", "Core levels of the products of the adsorption of H2O on amorphous SiO₂, changing how the surface is ended"], "slab": "The slab was cut from a glass that the learned potential PET-MAD-S 1.6 quenched from the melt, and that r²SCAN+rVV10 relaxed to zero stress. Its lower part is held, and the cut bonds there are capped with H or OH. That potential chose which silanols to condense, and annealed the top, and r²SCAN+rVV10 then chose among several forms. Here its cell has 59 O, 29 Si and 10 H in all, on 1.45 nm², which makes 0.69 of the added species per nm². This is one patch of 1.5 nm² of one glass, whose sites differ from each other and from other patches'. It has strained small rings, and hollows about 5 Å deep. Its two silanols are a vicinal pair, with no hydrogen bond. One top Si is strongly flattened, and may be unusually reactive. The clean face is metastable, as a rearranged form of a slab of 95 atoms lies about 2.4 eV lower in r²SCAN+rVV10.", "definition": "A binding energy is the energy that takes one electron out of that atom's core shell, with the other electrons relaxed and the nuclei held, as in the main line of an X-ray photoelectron spectrum (XPS). It counts from the clean face's vacuum level, with the substrate's own lines held where they are on the clean face, as spectra are aligned in practice. A measured spectrum counts from the sample's Fermi level, and so lies several eV lower, so it's the distances between the lines here, the substrate's included, that compare with one. A shift is this line less the other, so that a positive one is a higher binding energy. Its initial-state part is the change in the depth of the shell's Kohn–Sham level without a hole, and its final-state part is the rest, which is negative where the hole is better screened. Satellites, multiplets and vibrations are left out.", "method": "Plane-wave PAW DFT in VASP 6.6.1, in r²SCAN, HSE06 and PBEsol, all on that one structure, with a cutoff of 450 eV, real-space projectors, Gaussian smearing of 0.05 eV, the Γ point, and the Coulomb kernel cut off across the vacuum. The PAW files are O, Si_GW and H. Each energy is the difference of two self-consistent total energies, with and without the hole (ΔSCF). The hole is spherical and has no spin, and the rest of the core is frozen. The runs have no spin. The electron leaves the slab. Our own classical correction turns the thin slab, with a hole in every cell, into a thick solid with one hole. It treats the hole as a charge in a layered dielectric (after Komsa and Pasquarello, Phys. Rev. Lett. 110, 095505, 2013), whose permittivity is the slab's own answer to a field in r²SCAN. With a hole the bands' fillings are held, with few or no empty bands, so VASP's warnings of too few bands and of their order are expected. The energy is minimised until a step gains under 3 meV, or for at most 16 steps (twice, if those still gain over 30), in PBEsol from the ground state's orbitals, and then in each other functional from the last one's. That aims at the state which grows out of the ground state, though where the hole pulls an empty level down, electrons can drift into it. Charges are Bader's, from critic2, and count the hole's own. They're only a rough guide to a shift, since a hole makes its atom's basin swell, and the border between two atoms of one element moves easily. So a species' gain of Bader electrons overstates what the hole draws from the slab, most of all where its atom is bonded to the surface. A bond here is a distance within about 0.4 Å of the sum of two covalent radii.", "scale": "The calculation gives only differences, so each functional is made to match one measured line of each element, which no shift depends on: O 1s at 539.9 eV in H2O gas (as given by Ozaki et al., 2016); Si 2p3/2 at 107.1 eV in SiH4 gas (our estimate from the 107.3 eV that Ozaki et al., 2016 give for Si 2p, which we take for the doublet's centre).", "known_errors": "Our lab check was on OH, water and small molecules on oxides, half of them on TiO₂. r²SCAN missed 14 measured shifts between two lines of one element in one sample by 0.30 eV on average, or 11% of their mean size (HSE06 by 0.31 eV and PBEsol by 0.29 eV), and by 1.1 at most, and had the right sign in 14 of the 14 of 0.2 eV or more. It missed 4 distances between lines of unlike elements by 0.34 eV on average, or 0.16% (HSE06 by 0.26 eV and PBEsol by 0.53 eV), and by 0.5 at most. That met our own marks. It had no case like this one, with such a species on this sort of substrate, so these values' errors may be larger. On the molecules by which we chose the PAW files, r²SCAN's shifts differed on average from those of all-electron PySCF, whose whole core relaxes, by 0.03 eV for O (2%; 8 molecules; 0.05 eV in the final-state part alone) and 0.18 eV for Si (7%; 6 molecules; 0.11 eV in the final-state part alone). In tests on a few insulators and semiconductors, a line moved by 0.03 eV on average and 0.16 at most with the holes twice as far apart, at the same coverage (21 holes, in PBEsol); by 0.03 eV on average and 0.10 at most with a thicker slab (9 holes, in PBEsol); by 0.01 eV on average and 0.08 at most with a finer k-mesh (15 holes, in PBEsol); by 0.03 eV on average and 0.13 at most with a cutoff of 600 eV and exact projectors (9 holes, in r²SCAN). Between our thin slabs of one compound, the distance of the substrate's own lines from each other varies by up to about 0.4 eV (0.7 in SrTiO₃). No shift of a surface species from a free molecule was checked against measurements, and such a one also has the error of the face's vacuum level. The lines are for this coverage, and include the field of the species in the other cells. In three PBEsol tests outside metals, a quarter of the coverage moved a line by 0.14 to 0.37 eV, or 14 to 27% of the species' change to the vacuum level. A line also depends on its structure: bonds 0.02 Å shorter moved one molecule's Hf 4f by 0.22 eV.", "substrate": {"about": "Its own lines are of a hole on one atom near the clean slab's middle, which is only 5 Å under its outermost atoms, moved by their initial-state shifts to the mean of that element's atoms there.", "binding_energy_eV": {"Si 2p3/2": {"r²SCAN": 108.81, "HSE06": 108.85, "PBEsol": 108.57}, "O 1s": {"r²SCAN": 538.17, "HSE06": 538.16, "PBEsol": 538.18}}, "standard_deviation_of_those_atoms'_levels_in_r²SCAN_eV": {"Si": 0.18, "O": 0.16}, "electronic_permittivity_in_the_slab's_middle_in_r²SCAN": 2.3, "change_of_the_vacuum_level_from_the_clean_face's_in_r²SCAN_eV": 0.03}, "lines": [{"line": "O 1s", "atom": "O1", "which_is": "O in OH, bonded to H, and to Si of the surface", "atoms_like_it_with_itself": 1, "bond_lengths_ang": {"H": [0.97], "surface Si": [1.63]}, "hydrogen_bonds": ["accepted from O, 1.81 Å from the H", "donated to O, 2.24 Å from the H"], "height_over_the_clean_face's_outermost_heavy_atom_ang": 0.2, "binding_energy_eV": {"r²SCAN": 538.86, "HSE06": 538.86, "PBEsol": 538.87}, "shifts": [{"from": "the substrate's own line", "eV": {"r²SCAN": 0.7, "HSE06": 0.7, "PBEsol": 0.69}, "initial-state_part_in_r²SCAN_eV": 0.1, "final-state_part_in_r²SCAN_eV": 0.6}, {"from": "free H2O's O bonded to 2 H", "eV": {"r²SCAN": -1.03, "HSE06": -1.04, "PBEsol": -1.03}, "initial-state_part_in_r²SCAN_eV": 0.87, "final-state_part_in_r²SCAN_eV": -1.9}], "in_r²SCAN": {"bader_charge_without_and_with_the_hole_e": [-1.45, null], "species'_gain_of_bader_electrons_with_the_hole": 0.21, "correction_for_the_hole's_images_already_included_eV": 2.3}}, {"line": "Si 2p3/2", "atom": "Si2", "which_is": "surface Si bonded to 3 O, and to O of the species", "atoms_like_it_with_itself": 1, "bond_lengths_ang": {"O": [1.63, 1.63, 1.65], "species O": [1.63]}, "height_over_the_clean_face's_outermost_heavy_atom_ang": -0.9, "binding_energy_eV": {"r²SCAN": 109.0, "HSE06": 109.06, "PBEsol": 108.79}, "shifts": [{"from": "the substrate's own line", "eV": {"r²SCAN": 0.19, "HSE06": 0.21, "PBEsol": 0.22}, "initial-state_part_in_r²SCAN_eV": 0.0, "final-state_part_in_r²SCAN_eV": 0.19}], "in_r²SCAN": {"bader_charge_without_and_with_the_hole_e": [3.21, 3.44], "correction_for_the_hole's_images_already_included_eV": 2.2}}, {"line": "O 1s", "atom": "O3", "which_is": "surface O bonded to H and Si", "atoms_like_it_with_itself": 1, "bond_lengths_ang": {"H": [0.97], "Si": [1.6]}, "hydrogen_bonds": ["donated to O, 1.81 Å from the H"], "height_over_the_clean_face's_outermost_heavy_atom_ang": -1.2, "binding_energy_eV": {"r²SCAN": 537.95, "HSE06": 537.93, "PBEsol": 537.92}, "shifts": [{"from": "the substrate's own line", "eV": {"r²SCAN": -0.22, "HSE06": -0.23, "PBEsol": -0.26}, "initial-state_part_in_r²SCAN_eV": -0.6, "final-state_part_in_r²SCAN_eV": 0.38}], "in_r²SCAN": {"bader_charge_without_and_with_the_hole_e": [-1.51, -0.86], "correction_for_the_hole's_images_already_included_eV": 2.19}}], "agreement_of_the_functionals": {"shifts_whose_sign_they_agree_on": 4, "shifts_whose_sign_they_disagree_on": 0, "their_mean_span": "0.02 eV, or 4% of the shifts' mean size"}, "clean_face's_top_atoms'_binding_energies_in_r²SCAN_eV": ["O bonded to H and Si, 0.3 Å deep: 538.64", "Si bonded to 4 O, 1.1 Å deep: 109.34", "O bonded to 2 Si, 1.6 Å deep: 537.91"], "structure": {"about": "In Å, with z along the outward normal. The atoms with lines are numbered, and the rest of the species and the slab's nearest atoms follow.", "cell_ang": [[12.048, 0.0, 0.0], [-0.184, 12.041, 0.0], [0.0, 0.0, 21.0]], "atoms": ["O1 0.00 0.00 0.00", "Si2 1.17 -0.17 -1.12", "O3 -1.39 -1.97 -1.33", "H -0.33 0.90 0.10", "H -1.02 -1.30 -0.74", "Si -0.77 -3.34 -1.86", "O 1.97 -1.53 -0.68", "O 2.12 1.15 -1.14", "O 0.42 -0.23 -2.59", "O 0.37 2.94 -0.49", "O -1.80 -4.47 -1.26", "O -0.99 -3.56 -3.48", "O 0.88 -3.47 -1.71", "Si 2.36 -2.68 -1.81", "H -0.19 3.70 -0.66", "Si 1.66 2.69 -1.45", "O 3.19 -1.57 -2.72", "Si 0.74 -0.61 -4.13", "O -3.86 -3.61 -2.81", "Si -3.14 -4.89 -2.09", "O 2.17 0.09 -4.47", "O 1.23 2.83 -3.01"]}, "run_times": ["the ground state of a slab in VASP, in PBEsol and then r²SCAN and then HSE06, with its answer to a field (98 atoms): 774 s on 16 vCPUs (Intel Xeon).", "a core hole of a slab in VASP, in PBEsol and then r²SCAN and then HSE06, 3 runs (98 atoms): 378 to 606 s each on 16 vCPUs (AMD EPYC)."]}